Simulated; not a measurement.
{"formula": "Cs2PaOI5", "space_group": "I4mm", "property": "effective masses", "method": {"name": "r²SCAN+rVV10 without spin–orbit coupling or phonons, as the bare bands' conductivity masses, averaged over each edge's carriers at 300 K", "program": "The DFT code and BoltzTraP2 26.3.1"}, "notes": ["A carrier's mass is the harmonic mean over directions.", "The distance to the next band is the least at one k-point, among the states within 0.1 eV of the edge.", "A density-of-states mass gives the effective density of states at 300 K, and can lie under the conductivity mass where a band isn't parabolic.", "Values are capped at 50 mₑ. A heavier mass is only rough, and the interpolation's noise can make it far too light.", "In reality an actinide's 5f bands are much changed by spin–orbit coupling and by correlation, which are left out, so the figures for any edge that is made of them are only a rough guide.", "Coordinates of k are in the reciprocal axes of the conventional cell.", "The remaining notes are on the crystal's structure and ground state.", "Few compounds of Pa have been made, so a missing competing phase is likelier than usual.", "Where empty 5f levels set the gap, that in r²SCAN+rVV10 can be far narrower than a hybrid functional's, and we haven't tested it against measurement.", "With spin–orbit coupling a gap in r²SCAN+rVV10 is usually too narrow, so it needn't be nearer the real one than the gap without."], "caution": "Some of these results are doubtful; see the notes after them.", "values": {"electron_mass_mₑ": "over 50", "electron_masses_by_direction_mₑ": {"in the ab plane": "over 50", "along c": "over 50"}, "electron_density_of_states_mass_mₑ": 26, "effective_density_of_conduction_states_at_300_K_per_cm3": 3.2e+21, "conduction_bottom_at": "Γ", "distance_to_the_next_conduction_band_eV": 0.07, "hole_mass_mₑ": 1.1, "hole_masses_by_direction_mₑ": {"in the ab plane": 1.4, "along c": 0.82}, "hole_density_of_states_mass_mₑ": 3.1, "effective_density_of_valence_states_at_300_K_per_cm3": 1.4e+20, "valence_top_at": "Γ", "distance_to_the_next_valence_band_eV": 0.0}, "structure": {"cell": {"a": 8.48, "c": 11.019}, "sites": [["Cs", "4b", 0, 0.5, 0], ["Pa", "2a", 0, 0, 0.2341], ["O", "2a", 0, 0, 0.0692], ["I", "2a", 0, 0, 0.5058], ["I", "8c", 0.2544, 0.2544, 0.2512]], "relaxed_in": "r²SCAN+rVV10", "starting_structure": "a calculated one from the Alexandria database"}, "ground_state": {"method": "r²SCAN+rVV10", "program": "dft", "energy_above_hull_meV_per_atom": 46, "magnetic_order": "none"}, "notes_on_the_results": {"notes": ["Electrons, whose edge lies at Γ: 130 mₑ in the ab plane and 1800 along c, with a harmonic mean of 190. Their density-of-states mass, with all bands and valleys, is 25.5 mₑ. At the edge's own wavevector, the next band lies 0.17 eV higher. Among the states within 0.1 eV of the edge, that vertical distance falls to about 0.07 eV.", "Two bands meet at the valence top, to within 5 meV.", "With spin–orbit coupling the conduction bottom is at a point near k = (0.42, 0.42, 0), so the electrons' masses may differ from these."], "on_the_method": {"known_error": "We have no test on bands as narrow as its electrons', whose masses depend strongly on the functional, and whose real carriers often hop as small polarons."}}, "run_times": {"this_property": ["r²SCAN+rVV10 single point with band energies, 2 runs (9 atoms, 3×3×3 k-mesh): 20 s (bands at 18 k-points) and 23 s (bands at 36 k-points) on 4 vCPUs (Intel Xeon).", "r²SCAN+rVV10 single point with band energies, 4 runs (9 atoms, 3×3×3 k-mesh): from 25 s (bands at 112 k-points) to 50 s (bands at 320 k-points) on 16 vCPUs (Intel Xeon), summing to 2.4 min.", "BoltzTraP2, band interpolation and Boltzmann transport (9 atoms, 7 bands, 390 irreducible k-points): 9 s on 4 vCPUs (AMD EPYC).", "Together these used 42 vCPU-minutes."]}}